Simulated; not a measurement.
{"formula": "Ba3SrAg4", "space_group": "Pm", "property": "Bader charges", "method": {"name": "r²SCAN, with Bader's analysis of the density", "program": "our DFT code", "known_error": "In our tests on over 100 crystals, our DFT code's and VASP's mean charges of an element differed by 0.01 e in the median, and by about 0.3 e at most, in perchlorates, where our DFT code's match a calculation with all the electrons."}, "notes": ["Sites are numbered by element in the order of the structure's list, and are given only where an element's atoms differ by 0.05 e or more.", "A Bader charge is not an oxidation state: in a salt it's usually smaller, and in an alloy it also counts how the atoms share the space.", "Our own script averages the atoms' charges, and gives any maximum of the density on a bond between two like atoms of a non-metal or metalloid to those atoms.", "Electrons between the atoms, as in an electride, count as an atom's unless the density has a maximum there."], "values": {"mean_charges_e": {"Ba": 1.09, "Sr": 1.26, "Ag": -1.14}, "charges_of_unlike_sites_e": {"Ag1": -1.15, "Ag2": -1.14, "Ag3": -1.16, "Ag4": -1.09}, "mean_basin_volumes_Å3": {"Ba": 33.5, "Sr": 25.1, "Ag": 38.7}}, "structure": {"cell": {"a": 6.583, "b": 4.916, "c": 8.659, "beta": 90.61}, "sites": [["Ba", "1a", 0, 0, 0], ["Ba", "1a", 0.2375, 0, 0.4944], ["Ba", "1b", 0.5004, 0.5, 0.8598], ["Sr", "1b", 0.737, 0.5, 0.3594], ["Ag", "1a", 0.4932, 0, 0.1517], ["Ag", "1a", 0.7531, 0, 0.6358], ["Ag", "1b", 0.2599, 0.5, 0.2151], ["Ag", "1b", 0.9768, 0.5, 0.7044]], "relaxed_in": "r²SCAN", "starting_structure": "a calculated one from the Materials Project"}, "ground_state": {"method": "r²SCAN", "program": "our DFT code", "energy_above_hull_meV_per_atom": 4, "magnetic_order": "none"}, "run_times": {"this_property": ["Our DFT code, r²SCAN single point with Bader charges (8 atoms, 300 k-points): 20 s on 16 vCPUs (AMD EPYC)."]}}